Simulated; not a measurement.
{"formula": "Ba2SbO2SI", "space_group": "P2_1/m", "property": "effective masses", "method": {"name": "r²SCAN+rVV10 without spin–orbit coupling or phonons, as the bare bands' conductivity masses, averaged over each edge's carriers at 300 K", "program": "The DFT code and BoltzTraP2 26.3.1", "known_error": "In our tests against HSE06 with spin–orbit coupling, r²SCAN's mean masses were 8% off for the electrons of 12 semiconductors and 13% off for the holes of nine, which were mostly too light."}, "notes": ["A carrier's mass is the harmonic mean over directions.", "The distance to the next band is the least at one k-point, among the states within 0.1 eV of the edge.", "Spin–orbit coupling on its heavy atoms can change the masses markedly.", "Coordinates of k are in the reciprocal axes of the conventional cell.", "The remaining notes are on the crystal's structure and ground state.", "The gap in r²SCAN+rVV10 is typically 20 to 30% too narrow, by our tests."], "structure": {"cell": {"a": 7.739, "b": 6.052, "c": 8.004, "beta": 92.65}, "sites": [["Ba", "2e", 0.0814, 0.25, 0.3423], ["Ba", "2e", 0.3342, 0.25, 0.8215], ["Sb", "2e", 0.6367, 0.25, 0.4666], ["O", "4f", 0.2041, 0.5121, 0.5838], ["S", "2e", 0.4716, 0.25, 0.2012], ["I", "2e", 0.8656, 0.25, 0.8992]], "relaxed_in": "r²SCAN+rVV10", "starting_structure": "a calculated one from the Open Quantum Materials Database"}, "values": {"electron_mass_mₑ": 1.1, "electron_masses_by_direction_mₑ": {"along b": 0.68, "along c": 0.89, "normal to the bc plane": 42}, "electron_density_of_states_mass_mₑ": 1.9, "effective_density_of_conduction_states_at_300_K_per_cm3": 6.7e+19, "conduction_bottom_at": "Γ", "distance_to_the_next_conduction_band_eV": 0.68, "hole_mass_mₑ": 2.1, "hole_masses_by_direction_mₑ": {"at 10° from [10−1]": 1.0, "at 8° from [101]": 3.3, "along b": 5.3}, "hole_density_of_states_mass_mₑ": 3.2, "effective_density_of_valence_states_at_300_K_per_cm3": 1.4e+20, "valence_top_at": "zone-boundary point k = (0, 0, 0.5)", "distance_to_the_next_valence_band_eV": 0.26}, "ground_state": {"method": "r²SCAN+rVV10", "program": "dft", "energy_above_hull_meV_per_atom": 0, "magnetic_order": "none"}, "run_times": {"this_property": ["r²SCAN+rVV10 single point with band energies, 5 runs (14 atoms, 32 k-points): from 9 s (bands at 48 k-points) to 27 s (bands at 320 k-points) on 16 vCPUs, summing to 81 s.", "BoltzTraP2, band interpolation and Boltzmann transport (14 atoms, 5 bands, 551 irreducible k-points): 5 s on 4 vCPUs (AMD EPYC).", "Together these used 22 vCPU-minutes."]}}